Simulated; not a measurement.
{"material": "amorphous SiO₂/largely crystalline HfO₂ with an oxide layer of Eu, at 3.6×10¹⁴ cations/cm²", "family": "thinner and thicker dipole layers between amorphous silica and largely crystalline hafnia", "design": {"dopant": "Eu", "codopant": null, "share": 50, "cations": 4}, "added_cations_1e14_per_cm2": {"Eu": 3.63}, "method": "Learned potentials made this structure. NEP89 quenched the two films, and PET-MAD relaxed them, and then, with every mass set to 25 u, melted the middle of the stack at 5000 K, held it at 3200 K for 4.5 ps, cooled it to 1400 K in 9 ps and then to 100 K, and relaxed it. r²SCAN in VASP at 420 eV (PAW, Γ point, dipole correction) then relaxed it for up to 12 steps, towards 0.12 eV/Å. Atoms tagged 0 stayed where the potentials put them, and those tagged 2 moved as one body. A threshold shift is the vacuum step of a blank, which is the same stack with a layer of HfO₂, less this stack's. The learned potential is poor for open 4f shells, so it melted Y in place of Eu, and only the DFT relaxation tells the two apart. There Eu is trivalent, with its 4f electrons held in the core, so their levels are left out of the gap. Our DFT code has no PAW file of Eu, Gd or Yb with 4f in the core, so VASP calculated these cells. The undoped ones are our DFT code's. The blank's layer has as many cations as this one. What HSE06 adds to the blank is taken from a blank with eight. No cell was tested for whether bonds still join the silica to the hafnia.", "check_against_measurements": "At this dose the method failed its check. With La, Al and Y, mean shifts from the blank were 0.165 V off, where predicting no shift gives 0.166, though the three came out in the measured order. From the stack with no layer, which wasn't the check's zero, they were 0.05 V off. The measured values were interpolated or scaled from other doses, and the other elements and quantities are unchecked at this one. No measured shift was compared for Eu.", "limits": "There is no silicon channel, gate metal or fixed charge, and the layer was put at the interface by hand. The potentials have no explicit long-range electrostatics. PET-MAD's energies favour large dipoles more than r²SCAN's do, so it probably exaggerates differences between layers. The slab's free faces can set its gap. The melt's height is fixed by an assumed volume for each oxide, which the added thickness mostly repeats.", "note": "This is one small glass. Its step scatters from glass to glass by 0.6 to 1.2 V, depending on the layer, so only the mean of many is a prediction. A state's shares are of its weight inside VASP's PAW spheres, and another division would give other shares.", "zero_of_the_shifts": "The blank only adds HfO₂ to HfO₂, which should shift nothing, yet its vacuum step lies 0.21 ± 0.05 V from that of the stack with no layer, for an unknown cause. So the zero of these shifts is unsure by about that much, and those from the blank were mostly more negative than the measured ones.", "threshold_shift_of_all_cells_V": {"mean": -0.26, "standard_error": 0.078, "cells": 127, "mean_from_the_stack_with_no_layer": -0.049}, "r2SCAN": {"vacuum_step_hafnia_less_silica_eV": -0.821, "slab_gap_eV": 4.369, "highest_filled_state_shares": {"O": 0.92, "Si": 0.0, "Hf": 0.07, "Eu": 0.0}, "lowest_empty_state_shares": {"O": 0.14, "Si": 0.0, "Hf": 0.85, "Eu": 0.0}, "threshold_shift_V": -1.425, "largest_force_left_eV_per_angstrom": 0.069, "dopants": {"Eu": {"effective_coordination_number": 5.6, "oxygen_bond_angstrom": 2.35, "share_of_its_oxygens_on_Si": 0.7, "share_of_its_oxygens_on_Hf": 0.45}}, "Si_O_Si_bridges": 40, "oxygens_on_one_Si": 16, "O_O_bonds": 0}, "structure_from_the_learned_potentials": {"cell_angstrom": [10.5, 10.5, 28.0], "elements": "O O O O Si Si O Si Si Si Si O O Si O O O O Si O O O Si O O O Si Si O Si Si Si Si O O O O Si O O O Si O Si O O O O Si O O O O O O Si Si O Si O O O O O Si O O O O Si O O Hf O O O O O O O O O O O O O O Hf O Hf O Hf O O Hf O O O O O Hf Hf O Hf O O O O O Hf O Hf Hf Hf O Hf O Hf O Hf O O O O O O Hf Hf Hf O Hf O O O Hf Hf Hf O O O O Hf Hf O Eu O O Eu O Eu O O Eu O", "tags": "1110011010111111010010010010010001010111011110111000001101001110101001011121111211222112221122121211212122222221122212121212111222121121211211121111111111", "positions_angstrom": [[9.108, 5.809, 15.108], [8.067, 9.267, 15.26], [1.578, 5.249, 11.21], [1.158, 9.436, 7.306], [10.282, 9.322, 8.112], [7.544, 7.323, 11.564], [1.14, 8.023, 11.917], [3.871, 9.848, 6.62], [9.597, 4.423, 15.786], [7.702, 5.45, 6.571], [3.65, 0.291, 9.501], [4.408, 7.283, 10.913], [0.641, 6.952, 9.587], [4.049, 8.005, 15.734], [6.598, 8.645, 11.504], [10.184, 3.819, 12.345], [6.388, 6.367, 6.372], [10.367, 1.49, 11.231], [8.786, 3.986, 8.965], [4.925, 8.612, 6.45], [10.279, 4.52, 9.266], [4.45, 1.598, 8.942], [5.206, 7.167, 7.133], [3.355, 7.65, 17.246], [5.641, 7.363, 8.698], [8.546, 9.056, 5.532], [1.302, 4.109, 12.379], [4.771, 2.083, 7.428], [7.656, 3.997, 5.837], [1.04, 5.417, 9.671], [1.164, 9.407, 5.694], [3.706, 4.853, 8.028], [9.131, 0.048, 5.935], [4.753, 5.002, 9.314], [3.899, 6.18, 7.093], [8.396, 3.288, 10.405], [9.299, 10.493, 7.565], [9.273, 2.641, 11.648], [5.441, 1.733, 13.457], [2.07, 2.788, 11.845], [9.624, 7.906, 7.651], [6.89, 2.397, 13.618], [2.01, 4.835, 13.626], [0.108, 8.018, 10.71], [4.592, 10.013, 10.555], [0.422, 7.996, 5.286], [2.262, 0.714, 10.225], [6.814, 6.154, 10.674], [5.39, 6.361, 9.924], [3.931, 3.467, 7.196], [6.352, 2.299, 7.296], [4.395, 0.877, 6.385], [0.125, 0.099, 5.228], [2.744, 9.601, 5.435], [5.648, 8.208, 16.064], [1.479, 1.28, 11.555], [9.46, 7.758, 6.016], [8.256, 1.88, 12.731], [7.792, 2.586, 6.642], [8.871, 6.288, 5.796], [7.327, 6.696, 13.08], [1.79, 0.465, 12.895], [2.936, 4.41, 17.073], [8.246, 1.367, 5.653], [4.966, 8.785, 11.516], [8.867, 2.793, 7.854], [0.32, 4.799, 16.845], [2.251, 5.004, 8.727], [7.91, 5.144, 8.177], [6.271, 5.425, 13.487], [3.472, 9.816, 8.208], [10.42, 9.334, 9.733], [2.069, 2.359, 17.124], [3.171, 9.475, 19.113], [1.48, 9.493, 22.769], [8.521, 5.979, 19.178], [8.423, 9.538, 19.0], [4.761, 5.399, 12.955], [3.485, 6.732, 14.915], [6.723, 5.995, 22.772], [5.964, 0.721, 17.052], [0.447, 2.592, 18.454], [1.795, 7.742, 20.952], [9.538, 9.498, 22.719], [9.534, 6.002, 22.726], [9.073, 7.597, 11.213], [8.426, 2.536, 19.084], [5.575, 0.745, 22.34], [4.325, 4.252, 20.759], [8.167, 5.998, 21.25], [2.881, 2.405, 15.239], [4.735, 7.568, 18.782], [4.325, 0.745, 20.754], [7.051, 4.247, 20.956], [7.67, 7.207, 15.362], [7.05, 0.746, 20.955], [0.441, 9.606, 18.844], [4.281, 6.005, 22.717], [8.466, 4.028, 16.96], [8.145, 7.645, 17.249], [5.579, 4.246, 22.343], [4.638, 0.696, 18.662], [7.049, 7.747, 20.958], [4.556, 4.198, 18.533], [1.798, 0.745, 20.952], [9.577, 0.746, 20.765], [9.537, 2.496, 22.72], [6.724, 9.497, 22.772], [1.796, 4.249, 20.946], [2.913, 9.494, 21.236], [4.282, 9.498, 22.709], [9.869, 0.84, 18.629], [1.927, 9.515, 17.453], [0.332, 0.744, 22.347], [9.576, 4.249, 20.767], [5.575, 7.746, 22.344], [0.724, 7.782, 17.139], [0.333, 4.245, 22.347], [3.161, 5.991, 19.141], [0.33, 7.744, 22.35], [10.05, 3.051, 15.082], [1.479, 5.991, 22.77], [8.533, 0.822, 17.089], [1.48, 2.498, 22.763], [6.947, 3.983, 13.219], [0.478, 6.01, 19.046], [6.989, 2.519, 17.247], [2.916, 5.996, 21.238], [8.165, 9.497, 21.248], [4.282, 2.497, 22.708], [9.639, 4.327, 18.69], [6.724, 2.496, 22.767], [5.66, 5.899, 18.534], [5.74, 2.495, 18.911], [8.167, 2.496, 21.246], [9.668, 7.714, 18.653], [2.914, 2.498, 21.234], [3.173, 2.533, 18.972], [5.41, 3.657, 16.696], [9.578, 7.743, 20.766], [3.167, 9.351, 15.472], [1.79, 6.092, 17.602], [7.247, 9.615, 17.213], [4.324, 7.745, 20.756], [3.589, 0.581, 14.086], [3.188, 0.698, 17.282], [7.434, 2.116, 15.133], [9.376, 1.007, 15.062], [4.216, 8.875, 12.921], [2.858, 6.851, 12.725], [0.697, 0.632, 16.715], [6.235, 5.752, 15.074], [3.914, 4.362, 14.999], [5.74, 9.317, 18.661]]}, "structure_after_r2SCAN": {"cell_angstrom": [10.5, 10.5, 28.0], "elements": "O O O O Si Si O Si Si Si Si O O Si O O O O Si O O O Si O O O Si Si O Si Si Si Si O O O O Si O O O Si O Si O O O O Si O O O O O O Si Si O Si O O O O O Si O O O O Si O O Hf O O O O O O O O O O O O O O Hf O Hf O Hf O O Hf O O O O O Hf Hf O Hf O O O O O Hf O Hf Hf Hf O Hf O Hf O Hf O O O O O O Hf Hf Hf O Hf O O O Hf Hf Hf O O O O Hf Hf O Eu O O Eu O Eu O O Eu O", "tags": "1110011010111111010010010010010001010111011110111000001101001110101001011121111211222112221122121211212122222221122212121212111222121121211211121111111111", "positions_angstrom": [[9.045, 5.722, 15.013], [7.969, 9.154, 15.167], [1.541, 5.218, 11.197], [1.158, 9.436, 7.306], [10.282, 9.322, 8.112], [7.539, 7.327, 11.535], [1.099, 8.066, 11.928], [3.871, 9.848, 6.62], [9.557, 4.329, 15.665], [7.702, 5.45, 6.571], [3.637, 0.297, 9.495], [4.405, 7.296, 10.877], [0.644, 6.954, 9.593], [3.999, 7.903, 15.665], [6.601, 8.653, 11.45], [10.122, 3.794, 12.288], [6.388, 6.367, 6.372], [10.311, 1.482, 11.151], [8.786, 3.986, 8.965], [4.925, 8.612, 6.45], [10.279, 4.509, 9.254], [4.45, 1.598, 8.942], [5.206, 7.167, 7.133], [3.294, 7.552, 17.157], [5.641, 7.363, 8.698], [8.546, 9.056, 5.532], [1.238, 4.071, 12.356], [4.771, 2.083, 7.428], [7.656, 3.997, 5.837], [1.032, 5.415, 9.658], [1.164, 9.407, 5.694], [3.706, 4.853, 8.028], [9.131, 0.048, 5.935], [4.757, 4.994, 9.305], [3.899, 6.18, 7.093], [8.341, 3.294, 10.379], [9.299, 10.493, 7.565], [9.213, 2.614, 11.598], [5.35, 1.857, 13.414], [2.009, 2.752, 11.82], [9.624, 7.906, 7.651], [6.861, 2.392, 13.554], [1.939, 4.781, 13.607], [0.095, 8.027, 10.703], [4.567, 10.034, 10.571], [0.422, 7.996, 5.286], [2.237, 0.709, 10.197], [6.819, 6.148, 10.65], [5.389, 6.353, 9.917], [3.931, 3.467, 7.196], [6.352, 2.299, 7.296], [4.395, 0.877, 6.385], [0.125, 0.099, 5.228], [2.744, 9.601, 5.435], [5.59, 8.113, 16.01], [1.41, 1.254, 11.507], [9.46, 7.758, 6.016], [8.184, 1.825, 12.637], [7.792, 2.586, 6.642], [8.871, 6.288, 5.796], [7.301, 6.691, 13.039], [1.664, 0.424, 12.85], [2.899, 4.283, 16.992], [8.246, 1.367, 5.653], [4.97, 8.783, 11.491], [8.867, 2.793, 7.854], [0.28, 4.703, 16.722], [2.251, 5.004, 8.727], [7.91, 5.144, 8.177], [6.263, 5.39, 13.392], [3.472, 9.816, 8.208], [10.415, 9.34, 9.728], [2.028, 2.254, 17.053], [3.132, 9.372, 18.986], [1.448, 9.382, 22.626], [8.49, 5.865, 19.038], [8.39, 9.439, 18.888], [4.778, 5.344, 12.803], [3.48, 6.615, 14.851], [6.69, 5.884, 22.628], [5.935, 0.623, 16.954], [0.396, 2.491, 18.341], [1.762, 7.632, 20.809], [9.506, 9.387, 22.576], [9.502, 5.891, 22.583], [9.064, 7.597, 11.193], [8.386, 2.422, 18.954], [5.543, 0.634, 22.197], [4.293, 4.141, 20.616], [8.135, 5.887, 21.106], [2.778, 2.307, 15.168], [4.696, 7.468, 18.656], [4.292, 0.634, 20.61], [7.018, 4.136, 20.813], [7.609, 7.113, 15.297], [7.017, 0.635, 20.812], [0.398, 9.506, 18.726], [4.248, 5.894, 22.574], [8.44, 3.901, 16.84], [8.129, 7.567, 17.153], [5.547, 4.136, 22.2], [4.602, 0.597, 18.539], [7.017, 7.636, 20.815], [4.522, 4.097, 18.426], [1.766, 0.634, 20.808], [9.545, 0.636, 20.622], [9.504, 2.385, 22.577], [6.691, 9.386, 22.628], [1.763, 4.138, 20.803], [2.88, 9.383, 21.092], [4.25, 9.387, 22.565], [9.822, 0.731, 18.508], [1.879, 9.413, 17.359], [0.3, 0.634, 22.203], [9.544, 4.138, 20.623], [5.542, 7.635, 22.201], [0.694, 7.674, 17.043], [0.301, 4.135, 22.204], [3.127, 5.889, 19.018], [0.298, 7.633, 22.207], [10.008, 2.97, 14.936], [1.447, 5.88, 22.627], [8.497, 0.7, 16.972], [1.447, 2.388, 22.62], [7.004, 3.974, 13.159], [0.444, 5.892, 18.918], [6.961, 2.405, 17.155], [2.883, 5.886, 21.095], [8.133, 9.386, 21.104], [4.25, 2.386, 22.564], [9.605, 4.223, 18.562], [6.691, 2.385, 22.624], [5.607, 5.796, 18.402], [5.695, 2.387, 18.8], [8.135, 2.385, 21.103], [9.645, 7.599, 18.534], [2.882, 2.387, 21.09], [3.141, 2.41, 18.861], [5.395, 3.553, 16.609], [9.545, 7.632, 20.622], [3.076, 9.217, 15.379], [1.757, 5.974, 17.487], [7.208, 9.518, 17.122], [4.292, 7.634, 20.612], [3.542, 0.508, 14.034], [3.156, 0.589, 17.158], [7.402, 2.028, 15.046], [9.392, 0.863, 14.912], [4.253, 8.85, 12.913], [2.812, 6.814, 12.685], [0.664, 0.535, 16.629], [6.183, 5.678, 14.983], [3.934, 4.222, 14.886], [5.698, 9.219, 18.552]]}, "run_times": ["melt and quench of 2 cells with the learned potential PET-MAD, 64 runs (154 atoms): 1,886 to 5,614 s each on 4 vCPUs (AMD EPYC, Intel Xeon).", "r²SCAN relaxation in VASP, 127 runs (154 atoms): 874 to 3,984 s each on 16 vCPUs (AMD EPYC, Intel Xeon).", "HSE06 single point in VASP, 4 runs (154 atoms): 1,485 to 1,872 s each on 16 vCPUs (AMD EPYC, Intel Xeon)."]}